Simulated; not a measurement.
{"formula": "Na4AgVCl8", "space_group": "Cmmm", "property": "altermagnetism and spin splitting", "method": {"name": "r²SCAN+U+rVV10 (U = 1 eV on V)", "program": "dft", "known_error": "Its classing of a given order agreed with a second analysis for all 137 antiferromagnets in our tests, so it is as sure as the calculated order and structure."}, "notes": ["These values belong to the calculated collinear order, which may well not be the real one, and another order would have others.", "In the calculated order, spins are opposed in all of the V–V pairs at 6.67 Å and in none at 7.70 Å. The real crystal's pattern can be another.", "The remaining notes are on the crystal's structure and ground state.", "In our tests on five chlorides and bromides, the gap in r²SCAN with a U was up to 1.5 eV too narrow.", "r²SCAN+U+rVV10 can choose the wrong magnetic order, or give one to a crystal that really has none."], "caution": "The crystal's structure or ground state is in some doubt; see the notes after the results.", "values": {"is_altermagnet": false, "largest_spin_moment_within_a_sphere_μB": 1.8}, "structure": {"cell": {"a": 7.701, "b": 10.896, "c": 7.904}, "sites": [["Na", "8m", 0.25, 0.25, 0.2458], ["Ag", "2a", 0, 0, 0], ["V", "2d", 0, 0, 0.5], ["Cl", "4i", 0, 0.2393, 0], ["Cl", "4j", 0, 0.2255, 0.5], ["Cl", "8o", 0.2212, 0, 0.2885]], "relaxed_in": "r²SCAN+U+rVV10 (U = 1 eV on V)", "starting_structure": "a calculated one, made by putting other elements into a structure from the Materials Project or the Crystallography Open Database and relaxing it with the learned potential PET-OMat"}, "ground_state": {"method": "r²SCAN+U+rVV10", "program": "dft", "energy_above_hull_meV_per_atom": 8, "magnetic_order": "antiferromagnetic", "kind_of_order_is_decided_in_this_method": false}, "notes_on_the_results": {"notes": ["It isn't an altermagnet, since a translation takes one spin's atoms to the other's, which makes the two spins' bands the same at every k-point. None of the orders that were searched is one.", "The remaining notes are on the crystal's structure and ground state.", "The magnetic order is undecided, since the lowest states are too close to rank with confidence."]}}